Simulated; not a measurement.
{"formula": "Fe3Rh2", "space_group": "I4/mmm", "property": "magnetic ground state among collinear orders", "method": {"name": "r²SCAN", "program": "dft", "known_error": "On metals of V to Ni other than oxides and halides in our tests, it told rightly whether a magnet has a net moment or is an antiferromagnet in 82 of 96, made strong magnets' net moments 14% too large on average, and gave moments to 13 of 22 that have no magnetic order. Its competing phases and elements may have used any of our builds. Put on one zero, their energies agreed within 0.13 meV per atom in nine of ten, but about one magnetic run in fifty ended in another state."}, "notes": ["The moments are spins alone, and a site's is that within a sphere whose radius is about 0.4 of its atom's shortest bond.", "A label such as Fe1 counts that element's sites, in the structure's order.", "Moments that are too large can reverse the polarisation's sign, as they do in iron.", "r²SCAN puts the magnetic metals Cr, Fe and Co too low in energy beside many of their compounds, so one that has been made can seem unstable, most of all where that element is among its competing phases.", "In our tests r²SCAN made most magnetic metals' net moments too large, a few by over half. A weak moment can be several times too large, and even a large one may not be real."], "caution": "Some of these results are doubtful; see the notes after them.", "structure": {"cell": {"a": 2.951, "c": 15.022}, "sites": [["Fe", "2a", 0, 0, 0], ["Fe", "4e", 0, 0, 0.2033], ["Rh", "4e", 0, 0, 0.3993]], "relaxed_in": "r²SCAN", "starting_structure": "a calculated one from the Alexandria database"}, "values": {"magnetic_order": "ferromagnetic", "kind_of_order_is_decided_in_this_method": true, "net_moment_μB_per_formula_unit": 11.42, "magnetisation_T": 2.04, "site_moments_μB": {"Fe1": 3.41, "Fe2": 3.14, "Rh": 1.07}, "spin_polarisation_at_fermi_level_percent": -70, "list_of_orders": [{"order": "parallel spins", "energy_meV_per_magnetic_atom": 0}, {"order": "spins opposed in none of the Fe2–Fe2 pairs at 2.52 Å, none of the Fe1–Fe1 pairs at 2.95 Å and all of the Fe1–Fe2 pairs at 3.05 Å", "energy_meV_per_magnetic_atom": 125}, {"order": "spins opposed in 1/4 of the Fe2–Fe2 pairs at 2.52 Å, half of the Fe1–Fe1 pairs at 2.95 Å and none of the Fe1–Fe2 pairs at 3.05 Å", "energy_meV_per_magnetic_atom": 212}, {"order": "spins opposed in all of the Fe2–Fe2 pairs at 2.52 Å, none of the Fe1–Fe1 pairs at 2.95 Å and none of the Fe1–Fe2 pairs at 3.05 Å", "energy_meV_per_magnetic_atom": 347}]}, "measured": ["Measured on Fe0.6Rh0.4 (alloy): saturation moment per atom 2.26 μB (0 K)."], "ground_state": {"method": "r²SCAN", "program": "dft", "energy_above_hull_meV_per_atom": 12}, "notes_on_the_results": {"notes": ["By their coarse meshes of k-points, the list's energies can be several meV off.", "The polarisation is averaged over about 0.1 eV, and is negative since it favours the minority spin.", "This is the lowest state found from 12 collinear starts. The list's distances and energies, per Fe, are from rougher runs with fewer k-points, on the structure relaxed from parallel spins. With the two compared states relaxed and with the full k-points, the best other state lies 116 meV per Fe higher. The list leaves out further states, from +234 up.", "The ground state leaves out spin–orbit coupling, which is strong on Rh, and can change or remove the moments, and with them the order and any gap."]}}